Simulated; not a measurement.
{"formula": "KBr7", "space_group": "Cmcm", "property": "relaxed structure and formation energy", "method": {"name": "r²SCAN+rVV10", "program": "dft", "known_error": "On layered crystals in our tests, it missed measured formation enthalpies by 0.08 eV per atom and volumes by 1.9% on average. Its competing phases and elements may have used any of our builds. Put on one zero, their energies agreed within 0.13 meV per atom in nine of ten, but about one magnetic run in fifty ended in another state."}, "notes": ["The hull is built from a list of measured and predicted phases of these elements, in the same method. Most of those were relaxed by a learned potential and then loosely by DFT, which in a few left the potential's cell as it was.", "A label such as Br1 counts that element's sites, in the structure's order.", "The formation energy is relative to bcc K and solid Br₂.", "The gap of a halide in r²SCAN+rVV10 is typically 25 to 35% too narrow, by our tests."], "caution": "Some of these results are doubtful; see the notes after them.", "structure": {"cell": {"a": 6.211, "b": 8.39, "c": 21.206}, "sites": [["K", "4c", 0, 0.1807, 0.25], ["Br", "4c", 0, 0.567, 0.25], ["Br", "8f", 0, -0.0614, 0.6004], ["Br", "8f", 0, 0.177, 0.6629], ["Br", "8f", 0, 0.3635, 0.4948]], "relaxed_in": "r²SCAN+rVV10", "before_relaxation": {"source": "a calculated one from the Open Quantum Materials Database", "space_group": "Cmcm", "cell": {"a": 6, "b": 9.325, "c": 23.929}, "sites": [["K", "4c", 0, 0.185, 0.25], ["Br", "4c", 0, 0.5415, 0.25], ["Br", "8f", 0, 0.0207, 0.613], ["Br", "8f", 0, 0.2299, 0.6716], ["Br", "8f", 0, 0.3773, 0.5065]]}}, "values": {"formation_energy_eV_per_atom": -0.461, "energy_above_hull_meV_per_atom": 57, "cohesive_energy_eV_per_atom": 1.87, "band_gap_eV": 1.26, "gap_is_direct": true, "least_direct_gap_eV": 1.26, "density_g_per_cm3": 3.6, "volume_Å3_per_atom": 34.54, "magnetic_order": "none", "dimensions_of_bonding": 2, "is_polar": false, "nearest_neighbours_Å": {"Br–Br": 2.3, "K–Br": 3.24}, "neighbours": {"K": "11 Br at 3.24 to 3.81 Å", "Br1": "2 Br at 2.83 Å (81° apart) and 3 K (1 at 3.24 and 2 at 3.25 Å)", "Br2": "1 Br at 2.40 Å and 1 K at 3.33 Å", "Br3": "2 Br at 2.40 and 2.83 Å (173° apart) and 3 K (1 at 3.52 and 2 at 3.81 Å)", "Br4": "1 Br at 2.30 Å"}, "lowest_mixture_of_other_formulas": [{"formula": "KBr3", "space_group": "Pnma", "share_of_atoms": 0.5, "formation_energy_eV_per_atom": -1.036, "structure_is_by_analogy": true}, {"formula": "Br2", "share_of_atoms": 0.5}], "energy_above_that_mixture_meV_per_atom": 57}, "notes_on_the_results": {"notes": ["DFT reaches this structure both by itself and after a learned potential has taken the relaxation's first steps. No distortion of lower symmetry was looked for, except any that an order of spins or orbitals brings, so the crystal may be unstable against one.", "The crystal's relaxation moved far from the starting structure.", "The strongest bonds, judged by their lengths, form layers and separate Br₂ groups, and the shortest contact between those is Br–Br at 3.24 Å.", "No moments survive from a start with parallel spins.", "The band gap is direct, at the zone-boundary point k = (0, 1, 0). The conduction bands are as low at the zone-boundary point k = (0, 0, 0.5), to within 0.01 eV. Here k is in the reciprocal axes of the conventional cell."]}, "run_times": {"relaxation_and_ground_state": ["The learned potential PET-MAD, first guess at the structure, which DFT may not use (16 atoms): 22 s on 4 vCPUs (AMD EPYC).", "r²SCAN+rVV10 single point, 2 runs (16 atoms, spin-polarised): 15 s (16 k-points) and 29 s (21 k-points) on 4 vCPUs.", "r²SCAN+rVV10 relaxation, 6 runs (16 atoms): from 5 s (15 k-points, 2 steps) to 33 s (21 k-points, 22 steps) on 16 vCPUs (Intel Xeon), summing to 84 s.", "r²SCAN+rVV10 single point with band energies, 2 runs (16 atoms, 24 k-points): 8 s (bands at 26 k-points) and 9 s (bands at 54 k-points) on 16 vCPUs (Intel Xeon).", "Together these used 31 vCPU-minutes."]}}